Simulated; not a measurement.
{"formula": "ScPoBr", "space_group": "Pmmn", "property": "orbital make-up of the electronic states", "method": {"name": "r²SCAN+rVV10, with Löwdin's projections of the states", "program": "our DFT code", "known_error": "In our tests on 61 crystals, our DFT code and VASP agreed within 0.05 eV on a centre and 1 point on a share nine times in ten, but another choice of orbitals often changes a share by 10 to 60% of itself, and typically moves a centre by 0.1 eV, or by 0.3 for an early metal's d and 0.7 for a metal's p."}, "notes": ["Our DFT code projects the states on free atoms' orbitals, made orthogonal by Löwdin's method, and our own script averages over energy, so counts and shares are approximate.", "A shell's centre is the mean energy of the middle 80% of its filled states, over all its element's atoms, and its marks are the means around their 10% and 90% points. Its count includes its share of the bonds, so a formally empty shell has one too.", "Energies are from the valence-band top, and states are counted down to −17 eV. A shell may have gaps between its marks, so its centre is a mean and needn't be a level. Weight in a distant band can pull a mark far out, and the centre too.", "The shares of the highest filled and the lowest empty state are means over any states that are degenerate with them. Those within 0.3 eV can differ, since a flatter band nearby can outweigh that state.", "The rest of the states lies in shells that aren't named, such as most elements' outer s, or in no orbital, as between the atoms. Most metals' empty p shells aren't projected on, so their neighbours' counts and shares take in part of that weight.", "The d shell of Sc is wide enough to take in part of the neighbours' states, so its weight in the filled states can be too high.", "These states are calculated without spin–orbit coupling, which would split Br 4p and Po 6p, and could mix or swap the make-up of the band edges.", "The remaining notes are on the crystal's structure and ground state.", "Nearly all the compounds of Po from which the hull is built are copies of like elements' compounds, so a missing competing phase is likelier than usual.", "The ground state's two gaps alone don't show whether spin–orbit coupling has inverted the bands.", "Without spin–orbit coupling, the gap in r²SCAN+rVV10 of a compound of Pb, Bi or Po can be far wider than the real one, as it is in PbTe and Bi₂Te₃.", "With spin–orbit coupling a gap in r²SCAN+rVV10 is usually too narrow, unless the bands are inverted, so it needn't be nearer the real one than the gap without."], "structure": {"origin_choice": 2, "cell": {"a": 3.989, "b": 5.972, "c": 7.976}, "sites": [["Sc", "2a", 0.25, 0.25, 0.1394], ["Po", "2b", 0.25, 0.75, 0.1406], ["Br", "2b", 0.25, 0.75, 0.6371]], "relaxed_in": "r²SCAN+rVV10", "starting_structure": "a guess, made by putting other elements into another crystal's structure, with its cell estimated from like compounds, by learned potentials and a fit to DFT's volumes"}, "values": {"filled_shells": {"Sc 3d": {"electrons_per_atom": 1.6, "centre_eV": -3.06, "lower_mark_eV": null, "upper_mark_eV": -1.4}, "Po 6p": {"electrons_per_atom": 4.6, "centre_eV": -2.57, "lower_mark_eV": -4.5, "upper_mark_eV": -1.3}, "Br 4p": {"electrons_per_atom": 5.4, "centre_eV": -4.17, "lower_mark_eV": -5.1, "upper_mark_eV": -2.7}}, "shares_within_0.3_eV_of_the_valence_band_top_percent": {"Po 6p": 66, "Sc 3d": 24, "Br 4p": 8, "the rest": 2}, "shares_within_0.3_eV_of_the_conduction_band_bottom_percent": {"Sc 3d": 88, "Po 6p": 4, "Br 4p": 3, "the rest": 4}, "shares_of_the_highest_filled_state_percent": {"Po 6p": 69, "Sc 3d": 21, "Br 4p": 10, "the rest": 1}, "shares_of_the_lowest_empty_state_percent": {"Sc 3d": 89, "Po 6p": 5, "Br 4p": 2, "the rest": 4}}, "ground_state": {"method": "r²SCAN+rVV10", "program": "our DFT code", "energy_above_hull_meV_per_atom": 32, "magnetic_order": "none"}, "notes_on_the_results": {"notes": ["Part of Sc 3d lies far down, among the s bands, which pull its lower mark down to −7.9 eV, so that isn't given as a value."]}, "run_times": {"this_property": ["Our DFT code, r²SCAN+rVV10 single point with density of states (6 atoms, 160 k-points, 980-point k-mesh for the density of states): 18 s on 16 vCPUs (Intel Xeon)."]}}